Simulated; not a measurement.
{"formula": "CaAg5F8", "space_group": "I-4", "property": "refractive index and optical absorption", "method": {"name": "r²SCAN by independent particles, moved to HSE06's gap, without excitons, local fields, phonons or spin–orbit coupling", "program": "dft", "known_error": "We have no test on magnets, and in our tests on 54 other crystals with direct gaps over 1.2 eV, it missed the refractive index measured below the gap by 3% on average."}, "notes": ["The onsets share the error of HSE06's gap. We have no test on such magnets, and in our tests on 44 magnetic insulators of 3d metals HSE06 missed the measured gap by 0.7 eV on average.", "Coordinates of k are in the reciprocal axes of the conventional cell.", "The remaining notes are on the crystal's structure and ground state.", "r²SCAN can choose the wrong magnetic order, or give one to a crystal that really has none."], "caution": "Some of these results are doubtful; see the notes after them.", "structure": {"cell": {"a": 6.947, "c": 7.835}, "sites": [["Ag", "2a", 0, 0, 0], ["Ag", "8g", 0.0818, 0.2582, 0.6423], ["Ca", "2c", 0, 0.5, 0.25], ["F", "8g", 0.0436, 0.3045, 0.9871], ["F", "8g", 0.0668, 0.1935, 0.3204]], "relaxed_in": "r²SCAN", "starting_structure": "a calculated one from the Alexandria database"}, "values": {"refractive_index_at_long_wavelengths": 2.07, "electronic_permittivity": 4.3, "refractive_index_at_589_nm": 1.62, "refractive_index_at_589_nm_by_polarisation": {"across c": 1.74, "along c": 1.59}, "birefringence_at_long_wavelengths": 0.37, "birefringence_at_589_nm": 0.156, "abbe_number": null, "onset_of_direct_absorption_at_1_per_μm_eV": 1.75, "onset_above_band_gap_eV": 0.09, "onset_of_direct_absorption_at_10_per_μm_eV": 1.76, "direct_absorption_at_589_nm_per_μm": 22, "efficiency_of_an_ideal_solar_cell_0.5_μm_thick_by_direct_absorption_percent": 25.2}, "ground_state": {"method": "r²SCAN", "program": "dft", "energy_above_hull_meV_per_atom": 20, "magnetic_order": "ferromagnetic", "kind_of_order_is_decided_in_this_method": false}, "notes_on_the_results": {"notes": ["Every transition is moved up by 1.12 eV, which makes the least direct gap 1.75 eV, as in HSE06. The band gap in HSE06 is 1.66 eV, and without a phonon or the flip of a spin nothing is absorbed between the two.", "The transition across r²SCAN's least direct gap, at a point near k = (0.03, 0.64, 0.04), is weak: its Kane energy 2|p|²/m is 0.03 eV, as a mean over polarisations (0.04 across c and 0.00 along c). No transition at that point up to 3.0 eV higher has a mean Kane energy of 1 eV. But absorption is strong just above that gap, so the transition across the least direct gap doesn't describe the edge.", "Up to 9 eV, the mean ε₂, smoothed by 0.1 eV, has peaks of 5.9 at 1.9 eV, 0.51 at 3.8 eV and 1.5 at 5.0 eV.", "Light of 589 nm lies above the direct gap, so the index there is the real part of a complex one, which we haven't tested and which can change fast with the wavelength. The mean index doesn't rise from 656 nm to 486, where it is 2.32 and 1.67, so it has no Abbe number.", "Sunlight (AM1.5G) offers 23.6 mA/cm² above the band gap of 1.66 eV, of which a film 500 nm thick on a mirror, with no reflection at its front, absorbs 20.1 by direct transitions. With only the radiative loss of a perfect absorber with that gap, a film's efficiency would be 25.2%. That is as uncertain as the absorption near the edge.", "The shift exceeds the gap that it corrects, so the strength of the absorption near the edge is uncertain. Where that absorption is strong, the index is uncertain too, even at long wavelengths. In a magnet one shift for all transitions is crude, and those within an ion's own shell, which colour many such crystals, are missing.", "The remaining notes are on the crystal's structure and ground state.", "The magnetic order is undecided, since the lowest states are too close to rank with confidence.", "Without a U, the gap in r²SCAN of a compound with moments on an open d shell can be several times too narrow."]}, "run_times": {"this_property": ["HSE06 single point with band energies (14 atoms, 45 k-points, bands at 6 k-points, spin-polarised): 46 s on 16 vCPUs (AMD EPYC).", "r²SCAN single point with independent-particle optics (14 atoms, 192 k-points, 48-point k-mesh for the optics, 128 bands, k·p interpolation between the k-points, spin-polarised): 29 s on 16 vCPUs (AMD EPYC).", "r²SCAN single point with independent-particle optics (14 atoms, 192 k-points, 1 k-point for the optics, 24 empty bands, spin-polarised): 29 s on 16 vCPUs (AMD EPYC).", "Together these used 28 vCPU-minutes."]}}